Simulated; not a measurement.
{"formula": "Ag5ZnF8", "space_group": "I-4", "property": "magnetic ordering temperature, exchange couplings and magnons", "method": {"name": "r²SCAN fit to collinear orders' energies, with a classical Monte Carlo", "program": "The DFT code and UppASD 6.0.2", "known_error": "Our tests had too few crystals with such spins to give its error."}, "notes": ["These values belong to the calculated collinear order, which may well not be the real one, and another order would have others.", "The couplings are from the energies of collinear orders, with the relaxed crystal held. 6 runs were made, in cells of up to 28 atoms. The k-meshes have 54 to 63 points.", "The model leaves out anisotropy, which can hold a collinear order against a small gain.", "The Curie–Weiss temperature is much rougher than an ordering temperature, and can have the wrong sign where couplings compete.", "A coupling's neighbours are the number of such pairs that an atom of its first site has, on average.", "With the same couplings, quantum spins S would have mean-field and Curie–Weiss temperatures (S + 1)/S times as large as these classical ones.", "An element's sites are numbered as they come in the structure.", "The remaining notes are on the crystal's structure and ground state.", "r²SCAN can choose the wrong magnetic order, or give one to a crystal that really has none."], "caution": "The crystal's structure or ground state is in some doubt; see the notes after the results.", "values": {"curie_temperature_K": null, "mean_field_temperature_K": null, "curie_weiss_temperature_K": 8.2, "model_keeps_the_order": false, "magnon_bandwidth_meV": null, "mean_spins_with_what_they_induce_μB": {"Ag1": 1.0}, "chief_couplings": [{"pair": "Ag1–Ag1", "distance_Å": 6.22, "neighbours": 8, "J_meV": -0.03}, {"pair": "Ag1–Ag1", "distance_Å": 6.77, "neighbours": 4, "J_meV": 0.73}, {"pair": "Ag1–Ag1", "distance_Å": 7.94, "neighbours": 2, "J_meV": -0.29}]}, "structure": {"cell": {"a": 6.774, "c": 7.94}, "sites": [["Ag", "2a", 0, 0, 0], ["Ag", "8g", 0.0806, 0.2524, 0.6359], ["Zn", "2c", 0, 0.5, 0.25], ["F", "8g", 0.057, 0.2222, 0.3083], ["F", "8g", 0.0584, 0.3071, 0.9744]], "relaxed_in": "r²SCAN", "starting_structure": "a calculated one from the Alexandria database"}, "ground_state": {"method": "r²SCAN", "program": "dft", "energy_above_hull_meV_per_atom": 26, "magnetic_order": "ferromagnetic", "kind_of_order_is_decided_in_this_method": false}, "notes_on_the_results": {"notes": ["They are fitted to E = −Σ J e·e over pairs of unit vectors, so a positive J favours parallel spins. There are 3 couplings, out to 7.9 Å, which take in those of longer bonds. They have as many terms as there are energies, so nothing tests the fit. Divalent silver is like divalent copper, for which KCuF₃ came out over four times too warm, and it has hardly been tested here. One of the orders lies 0.22 meV per spin below the calculated order.", "All of one atom's couplings add up to: Ag1 +2.12 meV.", "Cooled in UppASD, the model ends in a spiral with a period of about 15 Å, 0.69 meV per spin below this order. That gain is 39.4% of the cooled state's energy. In that state the Ag1–Ag1 pairs at 6.22 Å that are parallel in this order have a mean cosine of −0.14, and the Ag1–Ag1 pairs at 7.94 Å that are parallel in this order have a mean cosine of −0.96.", "In a classical Monte Carlo (UppASD) the cooled state orders at 9.4 K, against 13 K in mean field. Since that state isn't the collinear order that was calculated, neither of its temperatures is given as a value.", "The remaining notes are on the crystal's structure and ground state.", "The crystal's relaxation moved far from the starting structure.", "The magnetic order is undecided, since the lowest states are too close to rank with confidence.", "The gap depends on the order: in r²SCAN and on the same k-points, another state, with opposed spins and no net moment, has a gap that is 0.09 eV wider.", "Without a U, the gap in r²SCAN of a compound with moments on an open d shell can be several times too narrow."]}, "run_times": {"this_property": ["r²SCAN single point, 6 runs (28 atoms, spin-polarised): from 20 s (54 k-points) to 42 s (63 k-points) on 16 vCPUs, summing to 2.9 min.", "UppASD, classical Heisenberg Monte Carlo temperature scan with the model's ground state (1 spin and 7 couplings per cell, supercells of some thousands of spins): 31 s on 16 vCPUs (AMD EPYC).", "Together these used 55 vCPU-minutes."]}}